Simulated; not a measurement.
{"formula": "YPO4", "space_group": "I4_1/amd", "property": "the band gap as a Kohn–Sham gap plus an explicit derivative discontinuity", "method": {"name": "the GLLB-SC potential, starting from the crystal as relaxed in r²SCAN", "program": "GPAW 26.7.0", "run_in": "GLLB-SC", "in_general": "Kuisma and colleagues' potential (2010) models exact exchange, and jumps when an electron is added. It runs self-consistently on the ground state's structure, in any antiferromagnetic order, without spin–orbit coupling. Against measured gaps (Tran and Blaha's list, 2017), at measured cells, ours err by 0.35 eV without bias for 29 common s–p semiconductors. They average 0.8 eV too high for 19 wide-gap insulators, and 0.9 too low for four copper(I) compounds. GPAW gives the levels and the discontinuity, and our own scripts find the band edges. Any check in JDFTx uses pseudopotentials from an atomic solver of our own, since it can't read GPAW's files."}, "values": {"band_gap_in_GLLB-SC_in_eV": 10.09, "excess_of_the_least_direct_gap_over_the_band_gap_in_GLLB-SC_in_eV": 0}, "structure": {"origin_choice": 2, "cell": {"a": 6.904, "c": 6.026}, "sites": [["Y", "4a", 0, 0.75, 0.125], ["P", "4b", 0, 0.25, 0.375], ["O", "16h", 0, 0.0754, 0.2157]], "relaxed_in": "r²SCAN", "starting_structure": "a measured one from the Crystallography Open Database"}, "notes_on_the_results": {"notes": ["Band gap in GLLB-SC, by GPAW, on the structure that r²SCAN gave: 10.09 eV, direct, at Γ.", "The Kohn–Sham levels lie 7.44 eV apart, and the derivative discontinuity raises the empty ones by 2.65 eV.", "Band gap in r²SCAN itself, by our DFT code in the ground state: 6.59 eV, indirect, from Γ to a point near k = (0.36, 0.36, 0). Here k is in the reciprocal axes of the conventional cell."]}, "run_times": {"this_calculation": ["GPAW, GLLB-SC ground state and band-edge search (12 atoms, 4×4×4 k-mesh): 3.1 min on 16 vCPUs (AMD EPYC)."]}}